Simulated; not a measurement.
{"formula": "Ba2Au15In2", "space_group": "R-3m", "property": "electric field gradients and quadrupole couplings", "method": {"name": "r²SCAN", "program": "dft", "known_error": "These runs use's own PAW data, which differ from the ground state's."}, "notes": ["The gradients are for atoms at rest. Vzz is the tensor's principal value of largest size. A coupling is the size of eQVzz/h, for the isotope's tabulated quadrupole moment Q (Stone, IAEA, INDC(NDS)-0833, 2021). A site's number counts its element's sites in the structure's order.", "Spin–orbit coupling is left out, which can move the gradients at and beside Au and In. In our tests it moved some heavy elements' by next to nothing, and Bi's in Bi₂Se₃ by over half."], "caution": "Some of these results are doubtful; see the notes after them.", "structure": {"cell": {"a": 9.795, "c": 14.352}, "sites": [["Ba", "6c", 0, 0, 0.3478], ["Au", "9d", 0.5, 0, 0.5], ["Au", "18f", 0.3084, 0, 0], ["Au", "18h", 0.1652, 0.8348, 0.4866], ["In", "6c", 0, 0, 0.0994]], "relaxed_in": "r²SCAN", "starting_structure": "a calculated one from the Alexandria database"}, "values": {"sites": {"Ba": {"Vzz_1e21_V_per_m2": 6.09, "asymmetry": 0.0, "isotope": "137Ba", "quadrupole_coupling_size_MHz": 34.8, "highest_NQR_line_MHz": 17.4}, "Au1": {"Vzz_1e21_V_per_m2": 16.4, "asymmetry": 0.63, "Vzz_axis": "at right angles to c", "isotope": "197Au", "quadrupole_coupling_size_MHz": 217, "highest_NQR_line_MHz": 115}, "Au2": {"Vzz_1e21_V_per_m2": -20.1, "asymmetry": 0.11, "Vzz_axis": "at 23° to its shortest bond (to Au)", "isotope": "197Au", "quadrupole_coupling_size_MHz": 265, "highest_NQR_line_MHz": 133}, "Au3": {"Vzz_1e21_V_per_m2": -20.5, "asymmetry": 0.72, "Vzz_axis": "at right angles to c", "isotope": "197Au", "quadrupole_coupling_size_MHz": 271, "highest_NQR_line_MHz": 147}, "In": {"Vzz_1e21_V_per_m2": -10.4, "asymmetry": 0.0, "isotope": "115In", "quadrupole_coupling_size_MHz": 194, "highest_NQR_line_MHz": 32.3}}}, "ground_state": {"method": "r²SCAN", "program": "dft", "energy_above_hull_meV_per_atom": 35, "magnetic_order": "none"}, "notes_on_the_results": {"notes": ["By Löwdin's projections in the DFT code, Au1's d orbitals hold 9.71 electrons, and dxy + dx²−y² − (dxz + dyz)/2 − dz² is +0.01, with z along the axis of Vzz; Au2's d orbitals hold 9.75 electrons, and dxy + dx²−y² − (dxz + dyz)/2 − dz² is +0.02, with z along the axis of Vzz; Au3's d orbitals hold 9.73 electrons, and dxy + dx²−y² − (dxz + dyz)/2 − dz² is +0.03, with z along the axis of Vzz. These counts move charge from anions to cations, so they compare only between sites with like neighbours, and to about 0.03 electron. A positive imbalance makes Vzz more positive, but uneven p orbitals, which aren't counted, often outweigh it.", "The gradient at Au1, Au2 and Au3 is less sure than the known error says. Those of linear gold(I) were 11 to 38% too small, and those of square-planar gold(III) up to 1.9 mm/s off, most of all where the measured one is near zero.", "At Ba and In, a coarser mesh of k-points may change the gradient by up to a quarter, or by 0.04 × 10²¹ V/m² where it is small."]}, "run_times": {"this_property": ["r²SCAN single point with electric field gradients (19 atoms, 9×9×9 k-mesh): 67 s on 16 vCPUs (Intel Xeon).", "r²SCAN single point with electric field gradients on a coarser k-mesh as a check (19 atoms, 256 k-points): 2.0 min on 4 vCPUs (Intel Xeon).", "r²SCAN single point (19 atoms, 256 k-points): 51 s on 16 vCPUs (Intel Xeon).", "Together these used 40 vCPU-minutes."]}}